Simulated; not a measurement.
{"step": "Si–H → bare Si + H in a nearby bond", "site": "a dangling bond on Si, backed by two C and one N", "place": "0.6 Å into the 4H-SiC from interface 2, 4H-SiC(11-20) under nitrided SiO₂", "stack": "nitrided SiO₂ on 4H-SiC(11-20)", "series": ["H that leaves one passivated site, to end in a nearby bond (at H164, a dangling bond on Si, backed by two C and one N) in a stack of nitrided SiO₂ on 4H-SiC(11-20), by the charge", "the step X–H → bare X + H in a nearby bond (X is the site's own atom), at the dangling bonds in a stack of nitrided SiO₂ on 4H-SiC(11-20)"], "model": "The clean cell has 251 atoms and is 10.7 × 10.1 Å in the plane. It repeats 15 Å of 4H-SiC and 12 Å of amorphous SiO₂, with no vacuum. In the plane the 4H-SiC has r²SCAN's lattice constant (a = 3.078 Å). The film is one small, fully bonded network of about 2.3 g/cm³, which stands in for the glass. Each face has seven Si–O and one C–Si bonds to the film, with six threefold N atoms in place of C. The cell is one of 48 networks that were annealed by switching bonds under a model of springs, with four H atoms on chosen sorts of site. The learned potential PET-MAD relaxed the lowest, and r²SCAN chose among eight for a low energy, a clean gap, a small field in the channel and a usual density. The cell was aged until 47 anneals and pushes with PET-MAD proposed nothing that r²SCAN put 0.01 eV lower. r²SCAN then relaxed its atoms and its period. A real interface has many local structures, and this is only one.", "method": "Plane-wave PAW DFT in our DFT code, with waves that fade out about a cutoff of 510 eV and end at 561, the one k-point (¼, ¼, ¼) and 0.01 eV of Gaussian smearing. A model of springs sketched routes for this step, with its possible partners and the sides from which they meet. A learned potential followed those, and proposed 2 routes. The meta-GGA r²SCAN took a single point at each one's top, and relaxed the ends of each, with all atoms free in a fixed lattice. It ran a climbing-image nudged elastic band of five inner images on 2 of them, and the one with about the lowest top is given, with a preference for the named bonds and for low ends. The screened hybrid HSE06 then relaxed that route's ends and band again. The values in the double range-separated hybrid HISS are single points on HSE06's structures. The values in the GGA RPBE are single points on r²SCAN's structures. The periodic images of each stage's fitted dipole are removed by this study's own model of layered dielectrics. Every functional's start, top and end were solved with a search for lower electronic states. This is one step at one site of one model, and another mechanism can be lower. The energies have no vibrations, tunnelling or temperature.", "known_errors": "Against 10 measured activation energies of H₂'s reaction with dangling bonds and of the H's loss, with zero-point terms, HSE06 was 0.35 eV off on average (16% of their size). That missed our marks, but beat predicting no change between like cases. The others' mean misses were: HISS 0.36 eV (17%), r²SCAN 0.39 eV (18%). At the Si and Ge of a channel, its barriers counted from H₂ in the gas were on average 0.33 eV too low (21%), and its energies to free an H atom 0.48 eV too high (18%). Some of the measured barriers count from H₂ dissolved in the oxide, which could move that first error by 0.1 eV (6%) either way. Those are all in Si, SiGe, SiC or SiO₂, and no other material's, passivant's or step's energy was checked. In 162 cases drawn at random, a wider search from another seed found a top over 0.1 eV lower in r²SCAN for 11, by up to 1.05 eV (65% of its barrier). In 124 cases, VASP's r²SCAN barrier on the same structures differed by 0.01 eV on average (0.9%).", "notes": ["In HSE06 and r²SCAN H252 ends on C20 alone, and not midway in a bond."], "conventions": "The reaction energy is the end's less the start's. Each is this route's own local minimum, with the reactants or the products side by side, and their lowest form can lie well under it. Atoms keep their numbers in the clean stack, but for added ones and the site's own H, which follow those, and z runs across the layers. Each near atom is given in one periodic image, so a bond may cross the cell's edge. An IAO charge is an atom's charge in our DFT code's intrinsic atomic orbitals.", "bonds_in_HSE06": {"broken": ["Si1–C20", "Si1–H252"], "formed": ["C20–H252"]}, "barrier_eV": {"HSE06": 3.2, "HISS": 3.45, "r²SCAN": 3.1, "RPBE": 2.96}, "reverse_barrier_eV": {"HSE06": 0.5, "HISS": 0.6, "r²SCAN": 0.42, "RPBE": 0.41}, "reaction_energy_eV": {"HSE06": 2.7, "HISS": 2.85, "r²SCAN": 2.68, "RPBE": 2.54}, "agreement_of_the_functionals": {"spread_of_the_barrier": "0.49 eV, or 15% of HSE06's barrier", "all_give_the_reaction_energy_one_sign": true}, "paths": {"HSE06": {"distance_along_it_angstrom": [0.0, 0.4, 0.86, 1.31, 1.72, 2.2, 2.65], "uncorrected_energy_eV": [0.0, 0.13, 0.81, 2.35, 3.2, 2.77, 2.7], "lengths_angstrom": {"Si1–C20": [1.9, 1.89, 1.96, 2.23, 2.45, 2.74, 2.94], "Si1–H252": [1.47, 1.47, 1.45, 1.44, 1.54, 1.79, 1.88], "Si19–H252": [3.62, 3.34, 2.96, 2.68, 2.48, 2.32, 2.32], "C20–H252": [2.77, 2.57, 2.2, 1.84, 1.47, 1.14, 1.1]}}, "r²SCAN": {"distance_along_it_angstrom": [0.0, 0.45, 0.87, 1.3, 1.73, 2.11, 2.57], "uncorrected_energy_eV": [0.0, 0.17, 0.85, 2.33, 3.1, 2.79, 2.68], "lengths_angstrom": {"Si1–C20": [1.91, 1.9, 1.98, 2.28, 2.5, 2.68, 2.9], "Si1–H252": [1.47, 1.47, 1.44, 1.44, 1.54, 1.75, 1.84], "Si19–H252": [3.62, 3.3, 2.96, 2.71, 2.5, 2.33, 2.33], "C20–H252": [2.77, 2.53, 2.2, 1.87, 1.5, 1.17, 1.11]}}}, "hydrogen's_vibrations_in_r²SCAN": {"moving_atoms_with_all_others_held": ["H252"], "harmonic_modes_per_cm": {"start": [782, 806, 2237], "top": ["1021i", 907, 1936], "end": [669, 816, 2700]}, "zero_point_energy_to_add_eV": {"barrier": {"H": -0.061, "D": -0.043}, "reverse_barrier": {"H": -0.083, "D": -0.059}, "reaction_energy": {"H": 0.022, "D": 0.016}}}, "rates": {"about": "Estimates as (kT/h) exp(−barrier/kT), with any zero-point term above, and with no entropy or tunnelling. They are for atoms that already lie as at that end, so the supply of a reactant isn't in them. A barrier under 0.15 eV has none, nor has a path with no top between its ends, or an end that is held or that lies over a dip. The isotope ratio is from the harmonic partition functions of the modes above. An error of 0.1 eV is a factor of 18 at 125 °C, and of 6 at 400 °C.", "forward at 125 °C": {"log10_per_second": {"HSE06": -26.8, "HISS": -30.0, "r²SCAN": -25.5, "RPBE": -23.8}, "spread_in_decades": 6.2, "rate_over_that_with_D_for_every_moving_H": 1.9}, "forward at 400 °C": {"log10_per_second": {"HSE06": -10.4, "HISS": -12.2, "r²SCAN": -9.6, "RPBE": -8.6}, "spread_in_decades": 3.6, "rate_over_that_with_D_for_every_moving_H": 1.6}, "reverse at 125 °C": {"log10_per_second": {"HSE06": 7.6, "HISS": 6.4, "r²SCAN": 8.7, "RPBE": 8.8}, "spread_in_decades": 2.4, "rate_over_that_with_D_for_every_moving_H": 2.3}, "reverse at 400 °C": {"log10_per_second": {"HSE06": 10.0, "HISS": 9.3, "r²SCAN": 10.6, "RPBE": 10.7}, "spread_in_decades": 1.4, "rate_over_that_with_D_for_every_moving_H": 1.8}}, "electrons_in_HSE06": {"gap of 4H-SiC, eV": 3.13, "start": {"iao_charges": {"H252": -0.11, "Si1": 1.02, "Si19": 1.17, "C20": -1.07}}, "top": {"iao_charges": {"H252": 0.08, "Si1": 0.69, "Si19": 1.17, "C20": -0.99}, "localised orbitals over the valence edge of 4H-SiC": [{"eV": 0.69, "spin": "both", "filling": 1.0, "largest_shares": {"Si1": 0.29, "C20": 0.19, "H252": 0.13, "C8": 0.06}}, {"eV": 3.67, "spin": "both", "filling": 0.0, "largest_shares": {"Si1": 0.12, "C20": 0.05, "H252": 0.04, "C8": 0.02}}]}, "end": {"iao_charges": {"H252": 0.13, "Si1": 0.6, "Si19": 1.19, "C20": -0.96}, "localised orbitals over the valence edge of 4H-SiC": [{"eV": 0.42, "spin": "both", "filling": 1.0, "largest_shares": {"Si1": 0.47, "C8": 0.15}}, {"eV": 3.49, "spin": "both", "filling": 0.0, "largest_shares": {"Si1": 0.31, "H252": 0.1, "C20": 0.06}}]}}, "ends_in_HSE06": {"start": [{"atom": "H252", "bonds_angstrom": {"Si1": 1.473}}, {"atom": "Si1", "bonds_angstrom": {"H252": 1.473, "N2": 1.775, "C20": 1.902, "C8": 1.927}, "bond_angles_degrees": [106.2, 106.7, 108.4, 109.5, 110.3, 115.5]}, {"atom": "Si19", "bonds_angstrom": {"N6": 1.761, "C32": 1.878, "C20": 1.89, "C38": 1.895}, "bond_angles_degrees": [104.0, 108.0, 109.3, 111.0, 111.1, 113.5]}, {"atom": "C20", "bonds_angstrom": {"Si19": 1.89, "Si1": 1.902, "Si29": 1.906, "Si33": 1.916}, "bond_angles_degrees": [107.4, 107.4, 107.5, 109.4, 111.0, 113.8]}], "end": [{"atom": "H252", "bonds_angstrom": {"C20": 1.098}}, {"atom": "Si1", "bonds_angstrom": {"N2": 1.766, "C8": 2.041}, "bond_angles_degrees": [113.3]}, {"atom": "Si19", "bonds_angstrom": {"N6": 1.763, "C32": 1.865, "C20": 1.867, "C38": 1.876}, "bond_angles_degrees": [104.7, 105.0, 108.7, 111.9, 112.1, 114.4]}, {"atom": "C20", "bonds_angstrom": {"H252": 1.098, "Si19": 1.867, "Si29": 1.872, "Si33": 1.892}, "bond_angles_degrees": [99.7, 103.2, 111.1, 111.3, 114.5, 116.4]}]}, "near_atoms_in_HSE06_angstrom": {"start": {"H252": [0.3, 0.37, -1.31], "C20": [0.13, -0.08, 1.41], "Si1": [1.04, 0.68, -0.08], "Si29": [-1.66, 0.57, 1.46], "Si19": [0.16, -1.97, 1.45], "N2": [0.96, 2.44, 0.14], "N16": [-2.73, -0.05, 0.2], "O207": [-1.62, -1.91, -1.32], "C8": [2.81, -0.07, -0.15], "N6": [1.09, -2.68, 0.14], "Si15": [-2.56, -1.8, 0.01], "Si33": [1.0, 0.55, 3.0], "Si11": [-0.62, 3.18, -0.04], "C32": [-1.61, -2.58, 1.43], "Si7": [2.72, -2.04, -0.12], "O210": [-1.24, 2.88, -1.52], "O245": [1.53, -1.18, -3.29], "Si17": [1.91, 3.07, 1.48], "C48": [-2.51, -0.05, 3.03], "Si21": [3.67, 0.54, 1.48], "C38": [1.03, -2.6, 3.01], "O229": [1.09, 1.29, -3.87], "Si176": [3.92, 0.75, -1.47], "Si47": [-2.5, -1.96, 3.01], "C52": [0.14, -0.07, 4.55], "Si39": [2.81, -1.99, 2.98], "Si5": [1.03, -4.44, 0.05], "Si51": [0.15, -1.97, 4.55], "Si31": [-1.59, -4.48, 1.46], "Si37": [1.05, -4.49, 3.03]}, "top, those over 0.1 Å from the start": {"H252": [0.0, 0.0, 0.0], "C20": [0.05, -0.13, 1.47], "Si1": [1.19, 0.85, -0.47]}, "end, those over 0.1 Å from the start": {"H252": [0.43, 0.08, 0.57], "C20": [0.02, -0.16, 1.56], "Si1": [1.26, 1.02, -0.83], "C8": [2.89, -0.04, -0.21], "O229": [1.19, 1.33, -3.95], "Si176": [4.04, 0.72, -1.52]}}, "other_routes_in_r²SCAN": ["Its top lies 0.02 eV under the given one's, and in it Si1–H252 doesn't change as named."], "run_times": ["r²SCAN relaxation in our DFT code (251 atoms): 35 s on 16 vCPUs (AMD EPYC).", "r²SCAN single point with a search for lower states in our DFT code, 4 runs (251 atoms): 76 to 186 s each on 16 vCPUs (AMD EPYC, Intel Xeon).", "sketches of the reaction's routes from a model of springs: 5 s on 2 vCPUs (Intel Xeon).", "searches for saddles and their ends with a learned potential, and not DFT (251 atoms): 11 s on one shared H100.", "r²SCAN single point in our DFT code, 2 runs (251 atoms): 27 to 40 s each on 16 vCPUs (AMD EPYC, Intel Xeon).", "r²SCAN relaxation of a reaction's end in our DFT code, 4 runs (251 atoms): 38 to 50 s each on 16 vCPUs (AMD EPYC).", "r²SCAN elastic band in our DFT code, 2 runs (251 atoms): 287 to 334 s each on 16 vCPUs (AMD EPYC).", "HSE06 relaxation in our DFT code (251 atoms): 246 s on 16 vCPUs (AMD EPYC).", "HSE06 single point with a search for lower states in our DFT code (251 atoms): 25 s on one H200.", "HSE06 relaxation of a reaction's end in our DFT code, 2 runs (251 atoms): 100 to 419 s each on 16 vCPUs (AMD EPYC, Intel Xeon).", "HSE06 elastic band in our DFT code (251 atoms): 2,628 s on 16 vCPUs (AMD EPYC).", "HSE06 single point with a search for lower states in our DFT code, 3 runs (251 atoms): 1,443 to 1,831 s each on 16 vCPUs (AMD EPYC, Intel Xeon 6975P-C, Intel Xeon Platinum 8488C).", "HISS single point with a search for lower states in our DFT code, 3 runs (251 atoms): 1,409 to 2,155 s each on 16 vCPUs (Intel Xeon, Intel Xeon 6975P-C).", "HISS single point with a search for lower states in our DFT code (251 atoms): 45 s on one H200.", "RPBE single point with a search for lower states in our DFT code, 4 runs (251 atoms): 54 to 94 s each on 16 vCPUs (AMD EPYC).", "r²SCAN displacements of hydrogen in our DFT code, 3 runs (251 atoms): 82 to 107 s each on 16 vCPUs (AMD EPYC)."]}